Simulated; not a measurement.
{"formula": "ScZnAl2", "space_group": "Ama2", "property": "optical response and colour of a metal", "method": {"name": "r²SCAN", "program": "dft", "known_error": "In our tests on 21 metals, its reflectance near 633 nm missed the measured one by 4 percentage points in the median, but by 19 to 28 in copper, TiN and AuAl₂, and in an earlier test by 38 in VN."}, "notes": ["The spectrum is that of independent particles, without local fields or spin–orbit coupling. The free electrons' damping isn't calculated, but taken as 0.1 eV. The transitions between bands are smeared by 0.1 eV, and their lifetimes, which would smooth peaks and dips, are left out.", "A reflectance is a flat surface's at normal incidence, and the colour is that of its mirror reflection in daylight. They and ε are means over polarisations. The film is free-standing and has that mean ε, and the sunlight is AM1.5G. The sphere is far smaller than the wavelength, and a value for a range is a mean over photon energy.", "The lowest plasmon is taken as the first energy at which ε₁ rises through zero with an ε₂ under 2, or under 5 if that zero is sharp. The strongest peak of energy loss can lie far higher. Over 8 eV ε₁ often grazes zero, so the plasmon can be many eV wide, and another zero could have counted. Its energy hasn't been tested against measurement."], "caution": "The crystal's structure or ground state is in some doubt; see the notes after the results.", "structure": {"cell": {"a": 4.647, "b": 10.04, "c": 5.76}, "sites": [["Sc", "4b", 0.25, 0.166, 0], ["Zn", "4b", 0.25, 0.4192, 0.2404], ["Al", "4b", 0.25, 0.1571, 0.5011], ["Al", "4b", 0.25, 0.4193, 0.759]], "relaxed_in": "r²SCAN", "starting_structure": "a calculated one from the Open Quantum Materials Database"}, "values": {"unscreened_plasma_energy_of_free_electrons_eV": 4.63, "least_unscreened_plasma_energy_over_polarisations_eV": 4.56, "polarisation_of_plasmon_and_onset": "none, as they are those of the mean ε", "lowest_plasmon_eV": 14.87, "interband_onset_eV": null, "reflectance_percent": {"450 nm": 54, "550 nm": 58, "633 nm": 60, "650 nm": 59}, "permittivity_at_633_nm": {"ε1": -2.1, "ε2": 27}, "interband_ε2": {"0.5 eV": 54, "0.75 eV": 40, "1 eV": 38, "1.25 eV": 30, "1.5 eV": 27, "2 eV": 27, "3 eV": 18, "5 eV": 11}, "plasmonic_quality_−ε1/ε2_at_633_nm": 0.08, "colour_CIELAB": {"L*": 81, "a*": 1, "b*": 3, "C*": 3}, "sunlight_absorbed_by_an_opaque_piece_percent": 39, "daylight_through_a_10_nm_film_percent": 19, "width_of_hyperbolic_range_eV": 0.0, "absorption_of_a_small_sphere_in_water_um2_per_um3": {"400 to 700 nm": 13, "700 to 1350 nm": 4.5}, "mean_interband_ε2_from_800_to_2500_nm": 36}, "ground_state": {"method": "r²SCAN", "program": "dft", "energy_above_hull_meV_per_atom": 47, "magnetic_order": "none"}, "notes_on_the_results": {"notes": ["The free electrons' plasma energy is 4.63 eV (4.6 along a, 4.7 along b and 4.7 along c). The mean ε₁ first rises through zero at 1.42 eV, but with an ε₂ of 27 that is too damped to count as a plasmon. The lowest zero that is sharp, or has little loss, is the plasmon at 14.87 eV.", "The mean ε₂ of the transitions between bands is already over 1 at 0.3 eV, the lowest energy that is looked at, so no onset is given. A clear window, in which it stays under 1 just above the plasmon, is looked for only where the plasmon lies under 5 eV.", "At 633 nm, depending on the polarisation, it reflects 56% along a, 62% along b and 61% along c, a contrast of 6 points.", "The absorption of a small sphere of it in water has no strong, clear peak between 0.5 and 5 eV, but rises to 46 μm² per μm³ by 5 eV. The sphere's plasmon needs ε₁ near −3.5 and a small ε₂.", "From 0.95 eV to 1.86 eV, ε₁ is negative for one polarisation and positive for another, and that is the widest of several such stretches. But to count as hyperbolic it has to be larger in size than ε₂ in both, and no such range is 0.05 eV wide. Within that stretch it comes nearest at 1.50 eV, where ε is −5.5 + 23i along a, 5.6 + 31i along b and 7.0 + 30i along c.", "The remaining notes are on the crystal's structure and ground state.", "Another structure of this formula, one from Alexandria in space group P4/mmm, lies 44 meV per atom below the crystal."]}, "run_times": {"this_property": ["r²SCAN single point with independent-particle optics (8 atoms, 504 k-points, 252-point k-mesh for the optics, 82 bands, k·p interpolation between the k-points): 2.0 min on 4 vCPUs (Intel Xeon)."]}}